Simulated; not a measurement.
{"case": "Mg in place of Ge or Si at the interface of Si₀.₅Ge₀.₅ on Si(110)", "method": "The results below are calculated by density functional theory, and not measured. Each follows the name of its functional. The learned potential PET-MAD relaxed 187 starting structures. From its lowest and displacements of the best, r²SCAN in our DFT code (PAW, 500 eV, Gaussian smearing of 0.1 eV) relaxed 33 to 0.02 eV/Å on a shifted 3×3 k-mesh, and gave the listed sites' values on 7×7. The cell keeps the clean superlattice's size. HSE06, also in our DFT code, ran on the whole cell at r²SCAN's structures. Its value is its difference from r²SCAN on 2×2, added to r²SCAN's. Taking that on 2×2 with another shift instead moves the energies and shifts that are given by up to 0.05 eV. Band edges are the bulk crystal's in the same functional, placed in the cell by the potential at its atoms. A site has spin only where a moment is given, but HSE06 also allows it on the others that have no wide gap. Nothing has spin–orbit coupling.", "check_against_measurements": "Eight partition energies, of B, P and As between Si or Ge and SiGe and of Be and Zn at junctions on GaAs and InP, were compared with values worked out from measured concentrations, after scaling to the measured alloy where that differed. r²SCAN had the preferred side right in all eight and missed them by 0.05 eV (root mean square), and HSE06 by 0.07 eV, against 0.12 eV for guessing no preference. Arsenic was tested only against Ge, and the values on Si are means over two ordered alloys, of which that with 25% Ge gave P no preference. No measurement tested the segregation energies to the interface itself, the shifts, the offsets, any interstitial, any other dopant or host, or any other sort of junction.", "numerical_checks": "In 13 cases at such junctions, r²SCAN single points in VASP came within 0.02 eV of our DFT code's for one segregation energy each and any shift, and a finer k-mesh moved those by up to 0.02 eV. A longer search found no lower site for that energy. In eight more, with Li, Na, Cu, Br, Tl, Pb, Sc and Cd, r²SCAN in VASP came within 0.03 eV.", "limits": "This is one ordered interface at 0 K, with one dopant atom in each cell. It has no steps, dislocations, vacancies, clusters or second phases, which can dominate a real sample, and nothing tests whether so much of the dopant would dissolve.", "interface": "Calculated figures here are r²SCAN's, unless another method is named. The cell is a coherent (110) superlattice of 27 Å of Si and 28 Å of Si₀.₅Ge₀.₅, in the diamond structure, at r²SCAN's lattice constant of Si (a = 5.444 Å). The Si₀.₅Ge₀.₅ is compressed by 1.9% in the plane. The Si₀.₅Ge₀.₅ is an ordered stand-in for the random alloy, in which every atom has two Ge and two Si neighbours. The atoms and the period were relaxed in r²SCAN from the ideal lattice's sites. No intermixed or stepped interface was tried, and there are no dislocations.", "definitions": "The segregation energy is that of the cell with Mg on the lowest site found at the interface, less that with it on the lowest found in one side's interior, both in place of Ge or Si. It is negative where the dopant prefers the interface, which reaches from about 5.0 Å under the boundary to 3.9 Å over it. The boundary is the height at which Si, below, meets Si₀.₅Ge₀.₅. The energies in sites count from that lowest site at the interface. Every cell is neutral and has one dopant, so in an interior too the dopants form a sheet. Its carriers can pass to the other side, 1 to 2 nm away, so that reference isn't a bulk crystal's at a set Fermi level. The shift is the rise that the dopant gives to the bands of Si₀.₅Ge₀.₅ against those of Si, from the electrostatic potential at each side's deep atoms, followed along its slope to the boundary. Only one of the cell's two interfaces is doped. An offset is the edge of Si₀.₅Ge₀.₅ less that of Si. Mg was also tried as an interstitial, with DFT only where the potential put that near the lowest. Sites that replace different atoms are compared at the chemical potentials that the crystals Si and SiGe set.", "warnings": ["There is no value at a lower density, so how far the results are from a lone dopant's is untested.", "The alloy is one ordered arrangement. In r²SCAN two such alloys on Si departed from a steady trend with Ge by about 0.1 eV in the conduction offset and 0.06 eV in donors' energies, so smaller values needn't have a random alloy's sign.", "Some of these results are doubtful; see the notes after them."], "dopant_density_in_1e14_per_cm2": 1.19, "segregation_energy_eV": {"from the interior of Si": {"r2SCAN": -0.46, "HSE06": -0.52}, "from the interior of Si₀.₅Ge₀.₅": {"r2SCAN": 0.03, "HSE06": 0.02}}, "band_offset_shift_eV": {"r2SCAN": null, "HSE06": null}, "lowest_site_at_the_interface": {"relaxed_in": "r2SCAN", "place": "the second atomic layer of Si₀.₅Ge₀.₅", "sort": "in place of Si", "height_over_the_boundary_A": 2.9, "neighbours": "2 Si at 2.49 to 2.56 Å and 2 Ge at 2.52 to 2.56 Å", "replaces_atom": 121}, "partition_energy_eV": {"inside Si₀.₅Ge₀.₅ less inside Si": {"r2SCAN": -0.49, "HSE06": -0.54}}, "band_offsets_eV": {"r2SCAN": {"clean": {"valence": 0.4, "conduction": -0.02}}, "HSE06": {"clean": {"valence": 0.43, "conduction": -0.05}}}, "over_all_sorts_of_site_in_r2SCAN": {"lowest_sort": {"at the interface": "in place of Si", "inside Si": "as an interstitial", "inside Si₀.₅Ge₀.₅": "in place of Ge"}, "segregation_energy_eV": {"from the interior of Si": -0.24, "from the interior of Si₀.₅Ge₀.₅": 0.03}, "band_offset_shift_eV": null}, "sites": [{"relaxed_in": "r2SCAN", "place": "the interior of Si", "sort": "in place of Si", "height_over_the_boundary_A": -14.4, "neighbours": "4 Si at 2.56 Å", "replaces_atom": 49, "moment_muB": {"r2SCAN": 1.1}, "counts_as_the_interface": false, "energy_eV": {"r2SCAN": 0.46, "HSE06": 0.52}}, {"relaxed_in": "r2SCAN", "place": "the interior of Si", "sort": "as an interstitial", "height_over_the_boundary_A": -14.4, "neighbours": "10 Si at 2.51 to 2.78 Å", "counts_as_the_interface": false, "energy_eV": {"r2SCAN": 0.24}}, {"relaxed_in": "r2SCAN", "place": "the fifth atomic layer of Si", "sort": "in place of Si", "height_over_the_boundary_A": -8.7, "neighbours": "4 Si at 2.56 to 2.57 Å", "replaces_atom": 73, "moment_muB": {"r2SCAN": 1.1}, "counts_as_the_interface": false, "energy_eV": {"r2SCAN": 0.46}}, {"relaxed_in": "r2SCAN", "place": "the third atomic layer of Si", "sort": "in place of Si", "height_over_the_boundary_A": -4.8, "neighbours": "4 Si at 2.56 Å", "replaces_atom": 89, "moment_muB": {"r2SCAN": 0.8}, "counts_as_the_interface": true, "energy_eV": {"r2SCAN": 0.43}, "band_offset_shift_eV": {"r2SCAN": null}}, {"relaxed_in": "r2SCAN", "place": "the first atomic layer of Si", "sort": "in place of Si", "height_over_the_boundary_A": -1.0, "neighbours": "1 Ge at 2.53 Å and 3 Si at 2.53 to 2.56 Å", "replaces_atom": 105, "counts_as_the_interface": true, "energy_eV": {"r2SCAN": 0.24}, "band_offset_shift_eV": {"r2SCAN": null}}, {"relaxed_in": "r2SCAN", "place": "the first atomic layer of Si₀.₅Ge₀.₅", "sort": "in place of Ge", "height_over_the_boundary_A": 0.9, "neighbours": "2 Si at 2.51 to 2.56 Å and 2 Ge at 2.52 to 2.57 Å", "replaces_atom": 117, "counts_as_the_interface": true, "energy_eV": {"r2SCAN": 0.06}, "band_offset_shift_eV": {"r2SCAN": null}}, {"relaxed_in": "r2SCAN", "place": "the first atomic layer of Si₀.₅Ge₀.₅", "sort": "in place of Si", "height_over_the_boundary_A": 1.0, "neighbours": "3 Si at 2.51 to 2.57 Å and 1 Ge at 2.57 Å", "replaces_atom": 113, "counts_as_the_interface": true, "energy_eV": {"r2SCAN": 0.18}, "band_offset_shift_eV": {"r2SCAN": null}}, {"relaxed_in": "r2SCAN", "place": "the second atomic layer of Si₀.₅Ge₀.₅", "sort": "in place of Si", "height_over_the_boundary_A": 2.9, "neighbours": "2 Si at 2.49 to 2.56 Å and 2 Ge at 2.52 to 2.56 Å", "replaces_atom": 121, "counts_as_the_interface": true, "energy_eV": {"r2SCAN": 0.0, "HSE06": 0.0}, "band_offset_shift_eV": {"r2SCAN": null, "HSE06": null}}, {"relaxed_in": "r2SCAN", "place": "the second atomic layer of Si₀.₅Ge₀.₅", "sort": "in place of Ge", "height_over_the_boundary_A": 3.0, "neighbours": "2 Si at 2.51 to 2.56 Å and 2 Ge at 2.51 to 2.56 Å", "replaces_atom": 125, "counts_as_the_interface": true, "energy_eV": {"r2SCAN": 0.02, "HSE06": 0.03}, "band_offset_shift_eV": {"r2SCAN": null, "HSE06": null}}, {"relaxed_in": "r2SCAN", "place": "the interior of Si₀.₅Ge₀.₅", "sort": "in place of Ge", "height_over_the_boundary_A": 12.8, "neighbours": "2 Si at 2.51 to 2.55 Å and 2 Ge at 2.52 to 2.55 Å", "replaces_atom": 163, "counts_as_the_interface": false, "energy_eV": {"r2SCAN": -0.03, "HSE06": -0.02}}, {"relaxed_in": "r2SCAN", "place": "the interior of Si₀.₅Ge₀.₅", "sort": "in place of Si", "height_over_the_boundary_A": 12.9, "neighbours": "2 Si at 2.49 to 2.55 Å and 2 Ge at 2.51 to 2.56 Å", "replaces_atom": 161, "counts_as_the_interface": false, "energy_eV": {"r2SCAN": -0.02}}], "change_in_an_electrons_potential_energy": {"about": "In r²SCAN, with the dopant on that lowest site: the median over the other atoms in slices of 4 Å, against the deep atoms of Si.", "height_over_the_boundary_A": [-25, -21, -17, -13, -10, -6, -2, 2, 6, 10, 14, 18, 22, 26], "eV": [-0.06, -0.04, -0.02, 0.0, 0.02, 0.04, 0.07, 0.03, 0.01, -0.05, -0.08, -0.09, -0.09, -0.07]}, "why_null": ["For r²SCAN's shift, HSE06's shift, the shift over all sorts of site and a shift in sites: the doped cell has a partly filled band or bent bands, so that the shift depends on where it's read."], "structures": {"about": "Cartesian positions in Å, both relaxed in r²SCAN. The doped one has the lowest site at the interface, and began from PET-MAD's relaxed structure. Atoms count from 1.", "cell": [[9.4299, 0.0, 0.0], [3.1433, 8.8906, 0.0], [0.0, 0.0, 54.6687]], "boundary_z": 26.69, "clean": ["Si -0.005 0.027 0.717", "Si 6.281 4.472 0.716", "Si 7.075 6.684 0.699", "Si 0.789 2.239 0.699", "Si 7.074 -0.026 0.715", "Si 3.931 4.419 0.716", "Si 3.139 2.206 0.699", "Si 9.425 6.651 0.699", "Si 3.927 7.781 2.624", "Si 7.071 3.336 2.623", "Si 6.283 7.784 2.625", "Si 9.427 3.339 2.625", "Si 6.286 1.110 2.623", "Si 3.143 5.555 2.623", "Si 3.930 1.107 2.626", "Si 10.217 5.553 2.626", "Si 3.141 2.226 4.546", "Si 9.428 6.671 4.546", "Si 7.071 6.665 4.545", "Si 0.784 2.220 4.545", "Si 7.072 0.003 4.551", "Si 3.928 4.448 4.551", "Si -0.001 -0.003 4.551", "Si 6.285 4.442 4.551", "Si 3.927 1.112 6.471", "Si 10.214 5.557 6.471", "Si 6.286 7.778 6.470", "Si 9.429 3.333 6.471", "Si 3.928 7.778 6.476", "Si 7.072 3.333 6.476", "Si 6.284 1.112 6.475", "Si 3.141 5.557 6.475", "Si -0.002 0.000 8.399", "Si 6.285 4.446 8.399", "Si 7.071 6.668 8.397", "Si 0.784 2.223 8.398", "Si 7.070 -0.001 8.399", "Si 3.927 4.445 8.399", "Si 3.141 2.222 8.397", "Si 9.428 6.667 8.398", "Si 3.927 7.779 10.324", "Si 7.070 3.335 10.324", "Si 6.284 7.779 10.323", "Si 9.428 3.334 10.323", "Si 6.285 1.111 10.324", "Si 3.142 5.556 10.324", "Si 3.927 1.111 10.323", "Si 10.214 5.556 10.323", "Si 3.141 2.222 12.249", "Si 9.427 6.668 12.248", "Si 7.070 6.668 12.249", "Si 0.783 2.223 12.249", "Si 7.070 0.000 12.249", "Si 3.926 4.445 12.250", "Si -0.002 0.000 12.249", "Si 6.284 4.445 12.250", "Si 3.927 1.112 14.175", "Si 10.213 5.557 14.175", "Si 6.284 7.780 14.175", "Si 9.428 3.334 14.175", "Si 3.927 7.779 14.174", "Si 7.070 3.334 14.174", "Si 6.285 1.111 14.174", "Si 3.141 5.557 14.175", "Si -0.002 0.000 16.099", "Si 6.284 4.445 16.099", "Si 7.070 6.668 16.100", "Si 0.784 2.223 16.100", "Si 7.071 0.000 16.099", "Si 3.927 4.446 16.100", "Si 3.141 2.223 16.100", "Si 9.428 6.668 16.100", "Si 3.928 7.780 18.024", "Si 7.071 3.335 18.024", "Si 6.285 7.779 18.025", "Si 9.429 3.334 18.026", "Si 6.284 1.112 18.024", "Si 3.141 5.557 18.025", "Si 3.927 1.112 18.025", "Si 10.214 5.557 18.026", "Si 3.142 2.222 19.952", "Si 9.428 6.667 19.952", "Si 7.070 6.670 19.952", "Si 0.784 2.225 19.953", "Si 7.071 -0.001 19.948", "Si 3.928 4.444 19.948", "Si -0.002 0.002 19.948", "Si 6.285 4.447 19.947", "Si 3.931 1.111 21.878", "Si 10.218 5.557 21.878", "Si 6.282 7.781 21.878", "Si 9.425 3.336 21.878", "Si 3.924 7.781 21.872", "Si 7.068 3.335 21.872", "Si 6.287 1.111 21.872", "Si 3.145 5.556 21.871", "Si -0.001 0.000 23.800", "Si 6.286 4.444 23.800", "Si 7.075 6.664 23.797", "Si 0.789 2.219 23.797", "Si 7.069 0.002 23.800", "Si 3.926 4.448 23.799", "Si 3.139 2.228 23.797", "Si 9.426 6.672 23.798", "Si 3.951 7.768 25.707", "Si 7.095 3.322 25.707", "Si 6.302 7.777 25.722", "Si 9.446 3.332 25.723", "Si 6.261 1.124 25.707", "Si 3.118 5.570 25.707", "Si 3.910 1.114 25.724", "Si 10.197 5.559 25.725", "Si 3.135 2.179 27.680", "Si 9.421 6.624 27.680", "Si 7.078 6.714 27.679", "Si 0.792 2.268 27.680", "Ge 7.046 -0.019 27.652", "Ge 3.903 4.426 27.652", "Ge 0.027 0.020 27.653", "Ge 6.314 4.465 27.653", "Si 3.910 1.106 29.634", "Si 10.197 5.550 29.634", "Si 6.304 7.786 29.634", "Si 9.448 3.340 29.634", "Ge 3.934 7.807 29.676", "Ge 7.077 3.361 29.676", "Ge 6.281 1.085 29.675", "Ge 3.138 5.530 29.675", "Si -0.010 -0.020 31.660", "Si 6.276 4.426 31.659", "Ge 7.048 6.665 31.608", "Ge 0.762 2.220 31.610", "Si 7.082 0.020 31.659", "Si 3.939 4.466 31.659", "Ge 3.168 2.227 31.609", "Ge 9.454 6.671 31.609", "Si 3.911 7.775 33.597", "Si 7.055 3.330 33.596", "Ge 6.280 7.756 33.635", "Ge 9.424 3.311 33.637", "Si 6.305 1.117 33.596", "Si 3.161 5.562 33.596", "Ge 3.936 1.135 33.636", "Ge 10.222 5.581 33.636", "Si 3.133 2.206 35.616", "Si 9.420 6.652 35.617", "Si 7.083 6.686 35.616", "Si 0.796 2.240 35.617", "Ge 7.048 0.000 35.573", "Ge 3.906 4.445 35.572", "Ge 0.024 0.000 35.573", "Ge 6.311 4.446 35.573", "Si 3.911 1.108 37.553", "Si 10.198 5.553 37.553", "Si 6.305 7.785 37.554", "Si 9.449 3.340 37.554", "Ge 3.936 7.802 37.600", "Ge 7.080 3.358 37.599", "Ge 6.280 1.089 37.600", "Ge 3.137 5.533 37.599", "Si -0.010 -0.015 39.578", "Si 6.277 4.431 39.577", "Ge 7.048 6.670 39.532", "Ge 0.762 2.225 39.533", "Si 7.083 0.016 39.578", "Si 3.940 4.462 39.578", "Ge 3.167 2.223 39.532", "Ge 9.453 6.668 39.531", "Si 3.911 7.776 41.514", "Si 7.054 3.331 41.514", "Ge 6.280 7.758 41.561", "Ge 9.423 3.313 41.561", "Si 6.305 1.116 41.515", "Si 3.162 5.562 41.514", "Ge 3.937 1.135 41.560", "Ge 10.223 5.581 41.559", "Si 3.133 2.208 43.538", "Si 9.419 6.652 43.538", "Si 7.083 6.684 43.539", "Si 0.796 2.239 43.538", "Ge 7.048 0.001 43.494", "Ge 3.905 4.447 43.493", "Ge 0.024 0.000 43.492", "Ge 6.310 4.445 43.492", "Si 3.909 1.107 45.475", "Si 10.197 5.552 45.475", "Si 6.306 7.783 45.476", "Si 9.450 3.338 45.477", "Ge 3.938 7.803 45.519", "Ge 7.081 3.358 45.519", "Ge 6.278 1.091 45.519", "Ge 3.135 5.535 45.519", "Si -0.011 -0.015 47.496", "Si 6.276 4.430 47.496", "Ge 7.049 6.669 47.456", "Ge 0.761 2.224 47.457", "Si 7.082 0.015 47.495", "Si 3.939 4.460 47.495", "Ge 3.167 2.221 47.456", "Ge 9.455 6.666 47.455", "Si 3.907 7.776 49.432", "Si 7.051 3.331 49.432", "Ge 6.276 7.758 49.482", "Ge 9.419 3.314 49.483", "Si 6.309 1.114 49.433", "Si 3.166 5.559 49.433", "Ge 3.941 1.134 49.483", "Ge 10.228 5.580 49.483", "Si 3.131 2.207 51.458", "Si 9.417 6.652 51.458", "Si 7.083 6.683 51.457", "Si 0.797 2.238 51.458", "Ge 7.046 0.003 51.416", "Ge 3.902 4.449 51.417", "Ge 0.027 -0.004 51.415", "Ge 6.313 4.441 51.415", "Si 3.885 1.119 53.412", "Si 10.172 5.564 53.412", "Si 6.331 7.771 53.412", "Si 9.474 3.326 53.412", "Ge 3.956 7.799 53.439", "Ge 7.099 3.354 53.439", "Ge 6.260 1.093 53.438", "Ge 3.116 5.539 53.439"], "doped": ["Si 0.003 0.009 0.684", "Si 6.289 4.454 0.684", "Si 7.083 6.666 0.668", "Si 0.797 2.221 0.668", "Si 7.083 -0.045 0.684", "Si 3.940 4.401 0.684", "Si 3.146 2.189 0.668", "Si 9.433 6.634 0.667", "Si 3.933 7.763 2.588", "Si 7.076 3.317 2.588", "Si 6.288 7.766 2.590", "Si 9.431 3.321 2.590", "Si 6.291 1.092 2.588", "Si 3.148 5.538 2.588", "Si 3.936 1.088 2.590", "Si 10.223 5.534 2.590", "Si 3.144 2.209 4.505", "Si 9.431 6.654 4.506", "Si 7.074 6.646 4.506", "Si 0.788 2.201 4.506", "Si 7.075 -0.016 4.512", "Si 3.931 4.430 4.512", "Si 0.001 -0.020 4.511", "Si 6.287 4.425 4.511", "Si 3.928 1.093 6.427", "Si 10.214 5.539 6.428", "Si 6.286 7.761 6.427", "Si 9.429 3.316 6.427", "Si 3.929 7.760 6.433", "Si 7.072 3.315 6.433", "Si 6.284 1.094 6.432", "Si 3.141 5.540 6.432", "Si -0.004 -0.017 8.352", "Si 6.282 4.428 8.352", "Si 7.069 6.650 8.351", "Si 0.782 2.205 8.350", "Si 7.069 -0.019 8.352", "Si 3.925 4.426 8.352", "Si 3.139 2.205 8.348", "Si 9.425 6.650 8.350", "Si 3.923 7.761 10.273", "Si 7.066 3.315 10.273", "Si 6.279 7.762 10.272", "Si 9.422 3.317 10.272", "Si 6.279 1.093 10.273", "Si 3.136 5.539 10.272", "Si 3.923 1.092 10.269", "Si 10.209 5.538 10.273", "Si 3.133 2.205 12.188", "Si 9.420 6.650 12.194", "Si 7.063 6.649 12.194", "Si 0.776 2.204 12.194", "Si 7.063 -0.019 12.195", "Si 3.919 4.427 12.194", "Si -0.010 -0.017 12.194", "Si 6.276 4.427 12.193", "Si 3.916 1.092 14.108", "Si 10.202 5.538 14.117", "Si 6.273 7.761 14.115", "Si 9.415 3.317 14.115", "Si 3.916 7.761 14.116", "Si 7.059 3.315 14.115", "Si 6.273 1.093 14.115", "Si 3.129 5.540 14.115", "Si -0.018 -0.018 16.036", "Si 6.268 4.427 16.036", "Si 7.055 6.648 16.038", "Si 0.768 2.204 16.037", "Si 7.055 -0.020 16.038", "Si 3.911 4.427 16.037", "Si 3.125 2.205 16.025", "Si 9.412 6.649 16.039", "Si 3.908 7.760 17.958", "Si 7.050 3.314 17.957", "Si 6.264 7.760 17.959", "Si 9.406 3.316 17.959", "Si 6.264 1.092 17.958", "Si 3.119 5.540 17.958", "Si 3.907 1.091 17.942", "Si 10.193 5.538 17.964", "Si 3.115 2.204 19.854", "Si 9.401 6.650 19.887", "Si 7.044 6.646 19.885", "Si 0.758 2.204 19.881", "Si 7.049 -0.021 19.882", "Si 3.902 4.426 19.879", "Si -0.026 -0.018 19.879", "Si 6.258 4.425 19.878", "Si 3.902 1.088 21.762", "Si 10.185 5.536 21.810", "Si 6.254 7.759 21.807", "Si 9.393 3.317 21.804", "Si 3.897 7.761 21.805", "Si 7.037 3.313 21.801", "Si 6.258 1.088 21.804", "Si 3.110 5.540 21.801", "Si -0.032 -0.010 23.726", "Si 6.237 4.427 23.719", "Si 7.044 6.640 23.731", "Si 0.757 2.206 23.722", "Si 7.037 -0.026 23.735", "Si 3.884 4.426 23.725", "Si 3.109 2.201 23.662", "Si 9.395 6.646 23.736", "Si 3.928 7.759 25.627", "Si 7.040 3.285 25.609", "Si 6.277 7.755 25.659", "Si 9.376 3.319 25.637", "Si 6.222 1.088 25.644", "Si 3.095 5.570 25.634", "Si 3.868 1.102 25.576", "Si 10.172 5.534 25.665", "Si 3.051 2.201 27.441", "Si 9.405 6.596 27.630", "Si 7.057 6.645 27.605", "Si 0.738 2.272 27.580", "Ge 7.027 -0.039 27.609", "Ge 3.873 4.418 27.577", "Ge 0.026 -0.002 27.596", "Ge 6.290 4.387 27.589", "Mg 3.841 1.116 29.544", "Si 10.182 5.536 29.596", "Si 6.266 7.555 29.591", "Si 9.479 3.309 29.596", "Ge 3.922 7.777 29.637", "Ge 7.085 3.337 29.648", "Ge 6.396 1.034 29.687", "Ge 3.125 5.469 29.643", "Si 0.047 -0.042 31.657", "Si 6.284 4.377 31.658", "Ge 7.066 6.623 31.608", "Ge 0.801 2.210 31.596", "Si 7.136 -0.004 31.666", "Si 3.942 4.473 31.674", "Ge 3.218 2.231 31.712", "Ge 9.475 6.651 31.589", "Si 3.949 7.776 33.611", "Si 7.064 3.298 33.602", "Ge 6.313 7.747 33.633", "Ge 9.433 3.292 33.629", "Si 6.326 1.086 33.605", "Si 3.185 5.576 33.605", "Ge 3.953 1.138 33.702", "Ge 10.245 5.559 33.619", "Si 3.156 2.191 35.673", "Si 9.445 6.628 35.607", "Si 7.111 6.669 35.611", "Si 0.819 2.235 35.616", "Ge 7.076 -0.025 35.577", "Ge 3.923 4.431 35.571", "Ge 0.050 -0.001 35.582", "Ge 6.328 4.433 35.573", "Si 3.933 1.091 37.591", "Si 10.220 5.537 37.549", "Si 6.331 7.767 37.553", "Si 9.468 3.327 37.554", "Ge 3.963 7.787 37.598", "Ge 7.100 3.339 37.596", "Ge 6.301 1.070 37.599", "Ge 3.158 5.521 37.598", "Si 0.013 -0.032 39.575", "Si 6.297 4.411 39.574", "Ge 7.071 6.648 39.528", "Ge 0.783 2.207 39.530", "Si 7.107 0.001 39.575", "Si 3.961 4.447 39.576", "Ge 3.188 2.209 39.556", "Ge 9.476 6.654 39.527", "Si 3.932 7.759 41.510", "Si 7.073 3.312 41.509", "Ge 6.300 7.740 41.553", "Ge 9.440 3.296 41.553", "Si 6.326 1.098 41.511", "Si 3.183 5.546 41.510", "Ge 3.959 1.115 41.570", "Ge 10.245 5.562 41.550", "Si 3.150 2.190 43.539", "Si 9.438 6.634 43.527", "Si 7.102 6.666 43.528", "Si 0.814 2.223 43.529", "Ge 7.069 -0.019 43.484", "Ge 3.924 4.427 43.484", "Ge 0.043 -0.016 43.485", "Ge 6.328 4.429 43.484", "Si 3.926 1.089 45.470", "Si 10.213 5.535 45.462", "Si 6.324 7.765 45.464", "Si 9.466 3.321 45.464", "Ge 3.956 7.783 45.506", "Ge 7.099 3.338 45.506", "Ge 6.294 1.072 45.506", "Ge 3.151 5.518 45.506", "Si 0.004 -0.033 47.479", "Si 6.290 4.411 47.478", "Ge 7.064 6.649 47.440", "Ge 0.777 2.205 47.440", "Si 7.099 -0.003 47.479", "Si 3.955 4.443 47.479", "Ge 3.182 2.205 47.444", "Ge 9.469 6.650 47.439", "Si 3.920 7.758 49.413", "Si 7.063 3.313 49.413", "Ge 6.288 7.740 49.462", "Ge 9.431 3.295 49.462", "Si 6.323 1.096 49.413", "Si 3.179 5.542 49.413", "Ge 3.955 1.114 49.465", "Ge 10.242 5.559 49.462", "Si 3.142 2.189 51.434", "Si 9.429 6.634 51.433", "Si 7.096 6.665 51.433", "Si 0.809 2.220 51.433", "Ge 7.058 -0.016 51.393", "Ge 3.914 4.430 51.393", "Ge 0.038 -0.021 51.392", "Ge 6.324 4.425 51.392", "Si 3.894 1.100 53.385", "Si 10.181 5.546 53.384", "Si 6.340 7.754 53.384", "Si 9.483 3.309 53.384", "Ge 3.966 7.779 53.411", "Ge 7.109 3.334 53.411", "Ge 6.268 1.075 53.411", "Ge 3.125 5.521 53.411"]}, "notes_on_the_results": {"warnings": ["Inside Si, r²SCAN puts Mg 0.22 eV lower as an interstitial, so the main value from there isn't counted from its lowest site."]}, "run_times": ["r²SCAN relaxation in our DFT code, 34 runs (224 to 225 atoms): 163 to 807 s each on 16 vCPUs (AMD EPYC, Intel Xeon).", "search of the dopant's sites with the learned potential PET-MAD (224 atoms): 657 s on 16 vCPUs (AMD EPYC).", "r²SCAN single point in our DFT code, 12 runs (2 to 224 atoms): 4 to 865 s each on 16 vCPUs (AMD EPYC, Intel Xeon).", "r²SCAN single point in our DFT code, 20 runs (224 to 225 atoms): 257 to 451 s each on 32 vCPUs (AMD EPYC).", "r²SCAN relaxation in our DFT code, 4 runs (224 atoms): 349 to 563 s each on 32 vCPUs (AMD EPYC).", "r²SCAN single point in our DFT code, 4 runs (224 atoms): 990 to 1,456 s each on 60 vCPUs (Intel Xeon).", "HSE06 single point in our DFT code, 2 runs (224 atoms): 135 to 165 s each on 32 vCPUs (AMD EPYC).", "HSE06 single point in our DFT code, 8 runs (224 atoms): 213 to 702 s each on 60 vCPUs (AMD EPYC, Intel Xeon).", "HSE06 single point in our DFT code, 2 runs (2 to 8 atoms): 7 to 15 s each on 16 vCPUs (AMD EPYC).", "r²SCAN band edges of a bulk crystal in our DFT code, 4 runs (2 to 8 atoms): 4 to 18 s each on 16 vCPUs (AMD EPYC).", "HSE06 band edges of a bulk crystal in our DFT code, 2 runs (2 to 8 atoms): 6 to 24 s each on 16 vCPUs (AMD EPYC)."]}